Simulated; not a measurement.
{"material": "amorphous SiO₂/largely crystalline HfO₂ with an oxide layer of 75% Al and 25% Po", "family": "dipole layers between amorphous silica and largely crystalline hafnia", "design": {"dopant": "Po", "codopant": "Al", "share": 75}, "added_cations_1e14_per_cm2": {"Al": 5.44, "Po": 1.81}, "method": "Learned potentials made this structure. NEP89 quenched the two films, and PET-MAD relaxed them, and then, with every mass set to 25 u, melted the middle of the stack at 5000 K, held it at 3200 K for 4.5 ps, cooled it to 1400 K in 9 ps and then to 100 K, and relaxed it. r²SCAN at 500 eV (PAW, Γ point, dipole correction) then relaxed it for up to 12 steps, towards 0.12 eV/Å. Atoms tagged 0 stayed where the potentials put them, and those tagged 2 moved as one body. The undoped stacks' and crystalline oxides' values were calculated beforehand in the DFT code, with the same PAW files. A threshold shift is the vacuum step of a blank, which is the same stack with a layer of HfO₂, less this stack's.", "check_against_measurements": "This method missed its check: for six elements, differences between mean shifts were 0.32 V off, where 0.25 was allowed and predicting no change gives 0.44. That supports a large change's direction, and not its size. The other quantities are unchecked. Measured with Al alone, in other stacks: +40 mV for each 10¹⁴/cm² (Suarez-Segovia et al., IEEE Electron Device Letters), and +0.12 V for 0.56 nm of its oxide (Zheng et al., IEEE Transactions on Electron Devices, 2022). No measured shift was compared for Po.", "limits": "There is no silicon channel, gate metal or fixed charge, and the layer was put at the interface by hand. The potentials have no explicit long-range electrostatics. PET-MAD's energies favour large dipoles more than r²SCAN's do, so it probably exaggerates differences between layers. The slab's free faces can set its gap. The melt's height is fixed by an assumed volume for each oxide, which the added thickness mostly repeats.", "note": "This is one small glass. Its step scatters from glass to glass by 0.6 to 1.2 V, depending on the layer, so only the mean of many is a prediction. A state's shares are as the DFT code divides it among the atoms, and another division would give other shares.", "zero_of_the_shifts": "The blank only adds HfO₂ to HfO₂, which should shift nothing, yet its vacuum step lies 0.26 ± 0.05 V from that of the stack with no layer, for an unknown cause. So the zero of these shifts is unsure by about that much, and those from the blank were mostly more negative than the measured ones.", "threshold_shift_of_all_cells_V": {"mean": -0.368, "standard_error": 0.079, "cells": 126, "mean_from_the_stack_with_no_layer": -0.106}, "r2SCAN": {"vacuum_step_hafnia_less_silica_eV": -0.803, "slab_gap_eV": 3.204, "highest_filled_state_shares": {"Si": 0.0, "O": 0.96, "Hf": 0.04, "Al": 0.0, "Po": 0.0}, "lowest_empty_state_shares": {"Si": 0.02, "O": 0.48, "Hf": 0.07, "Al": 0.01, "Po": 0.42}, "threshold_shift_V": -0.57, "largest_force_left_eV_per_angstrom": 0.715, "dopants": {"Al": {"effective_coordination_number": 4.26, "oxygen_bond_angstrom": 1.792, "share_of_its_oxygens_on_Si": 0.39, "share_of_its_oxygens_on_Hf": 0.65}, "Po": {"effective_coordination_number": 3.74, "oxygen_bond_angstrom": 2.09, "share_of_its_oxygens_on_Si": 0.25, "share_of_its_oxygens_on_Hf": 0.62}}, "Si_O_Si_bridges": 41, "oxygens_on_one_Si": 14, "O_O_bonds": 0}, "structure_from_the_learned_potentials": {"cell_angstrom": [10.5, 10.5, 29.0], "elements": "Si Si Si O Si O Si O O O O Si Si Si Si O O Si O Si Si O O Si O Si O O Si O O Si O Si O Si Si O Si Si Si O O O O O O O O Si O O O O Si O O O O O O O O O O O O O O O O O O Hf Hf O O O O O O O O O Hf O O O O O O O O Hf O O O Hf O Hf O O Hf O Hf Hf Hf O O O Hf O O Hf Hf O O Hf O O Hf Hf O O O Hf Hf O O Hf Hf O Hf O O O O Hf Hf O O Hf O O O O Al O Al O Po Po O Al Al O O O O O O Al O O Al", "tags": "101111000111011101011101101001101000010001110000010101001001000001010111211112112111222122212111221211221122222222112222112121111211212112121221111111111111111111111", "positions_angstrom": [[2.281, 0.261, 13.805], [4.583, 10.281, 6.279], [4.455, 7.31, 10.562], [2.768, 10.166, 12.369], [9.926, 10.234, 10.746], [8.416, 4.108, 10.236], [7.96, 3.932, 8.664], [3.571, 0.845, 5.521], [2.392, 4.998, 7.783], [3.496, 1.012, 14.453], [5.818, 6.976, 9.762], [9.043, 7.899, 12.395], [2.43, 1.911, 6.038], [3.72, 10.4, 11.105], [5.348, 2.461, 10.643], [2.91, 0.59, 9.891], [4.439, 0.126, 7.882], [1.937, 4.194, 13.399], [9.932, 1.533, 7.537], [8.094, 3.245, 11.554], [0.425, 1.934, 12.343], [2.483, 6.505, 15.26], [4.771, 2.489, 9.059], [3.746, 10.066, 19.281], [4.79, 6.673, 12.006], [3.667, 1.329, 8.683], [3.186, 6.611, 9.839], [2.744, 3.464, 5.609], [8.448, 7.494, 6.835], [9.104, 9.51, 11.973], [2.326, 7.812, 18.191], [3.612, 7.319, 6.566], [3.049, 5.167, 12.832], [7.721, 10.218, 6.097], [0.664, 5.128, 5.917], [2.115, 6.365, 8.614], [6.062, 6.389, 8.304], [0.603, 4.98, 13.767], [2.249, 4.91, 6.158], [8.604, 1.15, 8.391], [9.87, 1.815, 5.933], [4.986, 3.885, 11.228], [0.179, 9.066, 9.918], [9.266, 7.16, 10.935], [9.361, 3.34, 5.596], [0.924, 1.578, 5.468], [7.606, 2.42, 8.206], [9.434, 7.773, 8.113], [8.337, 8.736, 5.795], [10.097, 7.578, 9.576], [4.711, 6.505, 7.444], [4.827, 1.072, 11.4], [7.852, 10.403, 7.71], [0.534, 0.796, 11.217], [9.651, 4.77, 6.339], [9.295, 4.494, 7.912], [0.691, 6.422, 9.345], [6.132, 10.405, 5.752], [3.072, 6.178, 5.51], [4.909, 3.29, 13.841], [4.128, 8.732, 5.98], [7.008, 7.414, 7.529], [8.808, 6.131, 6.005], [6.715, 4.896, 8.294], [2.352, 7.602, 7.575], [4.294, 8.935, 10.719], [8.712, 0.802, 5.354], [1.804, 9.468, 14.617], [2.51, 1.845, 7.665], [9.406, 2.519, 12.22], [7.384, 3.93, 12.876], [1.563, 3.082, 12.264], [8.596, 1.613, 23.573], [3.444, 6.756, 19.497], [8.685, 10.386, 19.558], [3.84, 4.733, 17.234], [7.708, 7.686, 16.375], [8.566, 3.363, 21.618], [7.057, 0.061, 16.814], [9.057, 3.445, 17.723], [0.911, 8.599, 23.646], [6.243, 3.164, 18.468], [7.195, 1.15, 19.201], [10.072, 6.733, 18.228], [4.72, 5.101, 22.103], [8.599, 8.605, 23.582], [8.563, 10.352, 21.626], [1.382, 2.815, 18.669], [5.84, 3.354, 21.806], [3.35, 1.605, 23.585], [8.568, 6.863, 21.617], [4.192, 1.196, 19.557], [0.596, 6.857, 21.817], [5.608, 1.37, 17.776], [7.502, 8.59, 19.012], [9.651, 4.891, 20.026], [3.351, 8.596, 23.573], [7.31, 6.854, 23.199], [4.181, 8.698, 20.039], [9.976, 5.109, 22.104], [9.842, 10.372, 17.821], [5.429, 8.041, 15.35], [7.304, 3.358, 23.199], [3.316, 6.834, 21.625], [8.577, 6.852, 19.506], [6.221, 8.552, 17.336], [9.976, 8.604, 22.116], [3.31, 10.358, 21.628], [3.311, 3.345, 21.619], [3.349, 5.092, 23.579], [9.976, 1.606, 22.111], [0.909, 1.607, 23.641], [0.906, 5.107, 23.637], [7.307, 10.356, 23.207], [7.053, 6.556, 14.942], [5.199, 5.812, 14.213], [0.588, 3.356, 21.82], [2.06, 10.352, 23.216], [6.16, 8.602, 23.63], [0.589, 10.354, 21.833], [8.101, 3.21, 19.514], [5.579, 5.038, 18.102], [6.155, 5.105, 23.628], [8.246, 2.563, 15.37], [8.596, 5.113, 23.57], [0.175, 6.254, 15.209], [8.805, 0.786, 16.362], [9.959, 8.673, 19.95], [0.179, 8.121, 16.128], [2.059, 6.848, 23.21], [0.567, 8.52, 18.095], [1.915, 5.535, 19.579], [4.719, 1.606, 22.109], [8.888, 5.444, 15.291], [6.157, 1.611, 23.632], [9.534, 1.686, 20.01], [5.161, 7.061, 18.095], [4.727, 8.6, 22.106], [0.585, 4.576, 18.626], [5.835, 10.355, 21.822], [8.92, 0.658, 9.877], [2.06, 3.352, 23.208], [5.842, 6.851, 21.808], [4.69, 5.214, 19.954], [4.772, 9.949, 17.947], [0.942, 5.018, 16.636], [0.106, 9.122, 14.687], [3.635, 1.96, 17.107], [2.616, 1.683, 18.515], [2.57, 3.621, 14.891], [6.615, 2.194, 13.949], [3.904, 7.422, 14.041], [7.389, 5.323, 19.156], [2.624, 4.963, 16.109], [8.26, 4.112, 16.282], [7.772, 7.344, 13.206], [6.954, 2.2, 10.991], [0.88, 1.153, 13.705], [2.22, 10.408, 18.764], [6.706, 4.934, 16.321], [10.262, 7.77, 13.546], [4.776, 4.834, 12.676], [9.328, 10.268, 14.885], [5.654, 2.05, 15.807], [3.909, 2.424, 15.351]]}, "structure_after_r2SCAN": {"cell_angstrom": [10.5, 10.5, 29.0], "elements": "Si Si Si O Si O Si O O O O Si Si Si Si O O Si O Si Si O O Si O Si O O Si O O Si O Si O Si Si O Si Si Si O O O O O O O O Si O O O O Si O O O O O O O O O O O O O O O O O O Hf Hf O O O O O O O O O Hf O O O O O O O O Hf O O O Hf O Hf O O Hf O Hf Hf Hf O O O Hf O O Hf Hf O O Hf O O Hf Hf O O O Hf Hf O O Hf Hf O Hf O O O O Hf Hf O O Hf O O O O Al O Al O Po Po O Al Al O O O O O O Al O O Al", "tags": "101111000111011101011101101001101000010001110000010101001001000001010111211112112111222122212111221211221122222222112222112121111211212112121221111111111111111111111", "positions_angstrom": [[2.226, 0.409, 13.896], [4.583, 10.281, 6.279], [4.44, 7.366, 10.533], [2.764, 10.267, 12.473], [9.862, 10.239, 10.746], [8.348, 4.098, 10.262], [7.96, 3.932, 8.664], [3.571, 0.845, 5.521], [2.392, 4.998, 7.783], [3.425, 1.21, 14.525], [5.813, 7.026, 9.751], [8.929, 7.953, 12.366], [2.43, 1.911, 6.038], [3.659, 10.453, 11.156], [5.29, 2.489, 10.645], [2.89, 0.624, 9.904], [4.439, 0.126, 7.882], [1.692, 4.297, 13.243], [9.932, 1.533, 7.537], [7.988, 3.23, 11.591], [0.319, 1.952, 12.332], [2.256, 6.592, 15.152], [4.771, 2.489, 9.059], [3.376, 10.153, 19.332], [4.699, 6.723, 11.983], [3.667, 1.329, 8.683], [3.189, 6.635, 9.82], [2.744, 3.464, 5.609], [8.448, 7.494, 6.835], [8.948, 9.543, 11.911], [1.981, 7.94, 18.124], [3.612, 7.319, 6.566], [2.857, 5.251, 12.721], [7.721, 10.218, 6.097], [0.664, 5.128, 5.917], [2.115, 6.365, 8.614], [6.062, 6.389, 8.304], [0.365, 5.136, 13.541], [2.249, 4.91, 6.158], [8.604, 1.15, 8.391], [9.87, 1.815, 5.933], [4.89, 3.909, 11.221], [0.139, 9.076, 9.932], [9.204, 7.178, 10.926], [9.361, 3.34, 5.596], [0.924, 1.578, 5.468], [7.606, 2.42, 8.206], [9.434, 7.773, 8.113], [8.337, 8.736, 5.795], [10.076, 7.583, 9.587], [4.711, 6.505, 7.444], [4.766, 1.125, 11.449], [7.852, 10.403, 7.71], [0.483, 0.767, 11.259], [9.651, 4.77, 6.339], [9.295, 4.494, 7.912], [0.696, 6.446, 9.364], [6.132, 10.405, 5.752], [3.072, 6.178, 5.51], [4.699, 3.439, 13.823], [4.128, 8.732, 5.98], [7.008, 7.414, 7.529], [8.808, 6.131, 6.005], [6.715, 4.896, 8.294], [2.352, 7.602, 7.575], [4.227, 8.981, 10.758], [8.712, 0.802, 5.354], [1.682, 9.598, 14.667], [2.51, 1.845, 7.665], [9.291, 2.485, 12.224], [7.238, 3.855, 12.922], [1.382, 3.152, 12.126], [8.138, 1.641, 23.487], [3.065, 6.84, 19.416], [8.335, 10.395, 19.436], [3.773, 4.382, 16.604], [7.343, 7.681, 16.415], [8.108, 3.392, 21.532], [6.451, -0.075, 16.408], [8.782, 3.669, 17.659], [0.454, 8.627, 23.56], [5.857, 3.117, 18.588], [7.228, 1.199, 18.406], [9.652, 6.764, 18.133], [4.263, 5.13, 22.017], [8.142, 8.634, 23.496], [8.105, 10.381, 21.54], [1.048, 2.919, 18.592], [5.382, 3.383, 21.72], [2.892, 1.634, 23.499], [8.111, 6.892, 21.531], [3.89, 1.254, 19.606], [0.138, 6.886, 21.731], [5.253, 1.363, 17.673], [7.044, 8.649, 18.936], [9.236, 4.94, 19.928], [2.894, 8.625, 23.487], [6.852, 6.883, 23.113], [3.827, 8.73, 19.982], [9.518, 5.138, 22.018], [9.49, 10.27, 17.721], [5.113, 8.12, 15.245], [6.847, 3.387, 23.113], [2.859, 6.863, 21.539], [8.137, 6.911, 19.4], [5.747, 8.558, 17.218], [9.518, 8.633, 22.03], [2.853, 10.386, 21.542], [2.854, 3.374, 21.533], [2.892, 5.121, 23.493], [9.519, 1.635, 22.025], [0.452, 1.636, 23.555], [0.449, 5.136, 23.551], [6.85, 10.385, 23.121], [6.823, 6.595, 14.907], [4.978, 5.888, 14.175], [0.13, 3.385, 21.734], [1.603, 10.381, 23.13], [5.703, 8.631, 23.544], [0.132, 10.383, 21.747], [7.793, 3.327, 19.398], [5.205, 4.972, 17.993], [5.697, 5.134, 23.542], [7.934, 2.519, 15.374], [8.139, 5.142, 23.484], [-0.081, 6.334, 15.036], [8.255, 0.685, 16.367], [9.528, 8.698, 19.863], [-0.07, 8.143, 16.032], [1.602, 6.877, 23.124], [0.177, 8.5, 18.011], [1.535, 5.645, 19.39], [4.262, 1.635, 22.023], [8.652, 5.475, 15.19], [5.7, 1.64, 23.546], [9.086, 1.714, 19.946], [4.654, 6.97, 17.882], [4.27, 8.629, 22.02], [0.197, 4.653, 18.49], [5.378, 10.384, 21.736], [8.896, 0.7, 9.883], [1.602, 3.381, 23.122], [5.384, 6.88, 21.722], [4.233, 5.213, 19.773], [4.426, 9.994, 17.995], [0.694, 5.143, 16.528], [-0.036, 9.264, 14.674], [3.301, 1.933, 17.128], [2.27, 1.76, 18.526], [2.209, 3.705, 14.727], [6.235, 2.22, 13.976], [3.671, 7.463, 13.93], [6.953, 5.379, 19.03], [2.34, 5.03, 15.942], [8.012, 4.131, 16.156], [7.67, 7.395, 13.206], [6.87, 2.207, 10.972], [0.808, 1.256, 13.714], [1.869, 10.521, 18.807], [6.479, 4.975, 16.271], [10.181, 7.912, 13.476], [4.592, 4.905, 12.625], [9.117, 10.316, 14.928], [5.403, 2.286, 15.872], [3.627, 2.727, 15.494]]}, "run_times": ["melt and quench of 2 cells with the learned potential PET-MAD, 64 runs (165 atoms): 3,810 to 7,407 s each on 4 vCPUs (AMD EPYC).", "r²SCAN relaxation, 127 runs (165 atoms): 298 to 1,766 s each on 16 vCPUs (AMD EPYC, Intel Xeon).", "HSE06 single point, 4 runs (165 atoms): 636 to 881 s each on 16 vCPUs (AMD EPYC, Intel Xeon)."]}